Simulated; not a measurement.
{"formula": "MoAgZn2", "space_group": "P4/mmm", "property": "plasma frequency and Fermi velocity", "method": {"name": "r²SCAN", "program": "Our DFT code and BoltzTraP2 26.3.1", "known_error": "In our tests on 28 metals, its plasma frequencies missed the measured ones by 13% in the median and were mostly too high, most of all in the magnets Fe and FeSn, at 1.7 and 2.6 times the measured."}, "notes": ["BoltzTraP2 interpolated the bands from 315 irreducible k-points. The sums over the Fermi surface are at 300 K, without spin–orbit coupling. The plasma frequency is Drude's, unscreened. All electrons are taken to have one mean free path λ, which isn't calculated. Correlations that make electrons heavier are left out."], "structure": {"cell": {"a": 2.7, "c": 8.214}, "sites": [["Mo", "1a", 0, 0, 0], ["Ag", "1b", 0, 0, 0.5], ["Zn", "2h", 0.5, 0.5, 0.247]], "relaxed_in": "r²SCAN", "starting_structure": "a calculated one from the Alexandria database"}, "values": {"plasma_frequency_eV": 5.9, "rms_fermi_velocity_1e5_m_per_s": 8.19, "resistivity_times_mean_free_path_1e-16_ohm_m2": 12.0, "lowest_plasma_frequency_eV": 5.28, "highest_plasma_frequency_eV": 6.19, "resistivity_times_mean_free_path_along_best_axis_1e-16_ohm_m2": 11.2, "resistivity_times_mean_free_path_along_worst_axis_1e-16_ohm_m2": 14.0}, "ground_state": {"method": "r²SCAN", "program": "our DFT code", "energy_above_hull_meV_per_atom": 92, "magnetic_order": "none"}, "repeats": [{"of": "a sum over the Fermi surface", "report": ["Fermi surface at 300 K, on the structure that our DFT code relaxed, by BoltzTraP2 on VASP's bands in r²SCAN without spin–orbit coupling.", "The plasma frequency is 6.19 eV in the ab plane and 5.28 along c, with a root mean square of 5.90. The root-mean-square velocity is 8.19 × 10⁵ m/s. On its own k-mesh and at 300 K, this sum has 0.30 states per eV and atom at the Fermi level.", "With one mean free path for all electrons, the resistivity times that path is 11.2 × 10⁻¹⁶ Ω m² in the ab plane and 14.0 along c, with a harmonic mean of 12.0.", "Each run chooses its own uniform k-mesh, which here has 3,380 points, so part of any difference from another run may be the mesh's."], "run_times": {"this_calculation": ["BoltzTraP2, band interpolation and Boltzmann transport, 2 runs (4 atoms, 4 bands): 8 s (315 irreducible k-points) and 9 s (126 irreducible k-points) on 4 vCPUs (AMD EPYC)."]}}], "notes_on_the_results": {"notes": ["The plasma frequency is 6.19 eV in the ab plane and 5.28 along c, with a root mean square of 5.90. On their own k-mesh, these sums have 0.30 states per eV and atom at the Fermi level.", "The resistivity times λ is 11.2 × 10⁻¹⁶ Ω m² in the ab plane and 14.0 along c, with a harmonic mean of 12.0."]}, "run_times": {"this_property": ["Our DFT code, r²SCAN single point with band energies, 3 runs (4 atoms, 726 k-points): from 9 s (bands at 126 k-points) to 14 s (bands at 320 k-points) on 4 vCPUs (Intel Xeon), summing to 35 s.", "BoltzTraP2, band interpolation and Boltzmann transport, 2 runs (4 atoms, 4 bands): 6 s (126 irreducible k-points) and 8 s (315 irreducible k-points) on 4 vCPUs (AMD EPYC).", "Together these used 3.3 vCPU-minutes."]}}